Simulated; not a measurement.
{"formula": "YTiO3", "space_group": "Pnma", "property": "relaxed structure and ground state", "method": {"name": "SCAN", "program": "VASP 6.6.1", "in_general": "The crystal is relaxed with density functional theory in VASP, a plane-wave PAW code, using SCAN, a meta-GGA functional, with spin. DFT starts from a learned potential's guess (PET-MAD or PET-OMat) where that lies near the starting structure, and from the starting structure too where the guess goes far. A few collinear magnetic orders are tried wherever a moment survives, and the relaxation keeps the starting symmetry unless such an order lowers it. All this is at 0 K, for perfectly ordered crystals, without zero-point energy, spin–orbit coupling, a Hubbard U or long-range dispersion forces. VASP gives the energies, forces and stresses, and our own optimiser moves the atoms and the cell, with the stress corrected for the finite cutoff."}, "structure": {"cell": {"a": 5.703, "b": 7.582, "c": 5.302}, "sites": [["Y", "4c", 0.0754, 0.25, 0.4762], ["Ti", "4a", 0, 0, 0], ["O", "4c", 0.4577, 0.25, 0.622], ["O", "8d", 0.1925, 0.557, 0.6911]], "relaxed_in": "SCAN", "starting_structure": "a measured one from the Crystallography Open Database", "before_relaxation": {"space_group": "Pnma", "cell": {"a": 5.689, "b": 7.609, "c": 5.335}, "sites": [["Y", "4c", 0.0734, 0.25, 0.4789], ["Ti", "4a", 0, 0, 0], ["O", "4c", 0.4575, 0.25, 0.6209], ["O", "8d", 0.1906, 0.5582, 0.6903]]}}, "values": {"volume_Å3_per_atom": 11.46, "density_g_per_cm3": 5.35, "formation_energy_eV_per_atom": -3.57, "band_gap_eV": 0.21, "least_direct_gap_eV": 0.34, "magnetic_order": "ferromagnetic", "net_spin_moment_μB_per_formula_unit": 1.0, "largest_atomic_spin_moment_μB": 0.65}, "measured": ["Measured at 293 K: a = 5.689 Å, b = 7.609 Å and c = 5.335 Å (Hester et al., Acta Crystallographica B, 1997; COD 2101923). The relaxed volume is 0.7% smaller. In the measured cell, the relaxed fractional coordinates put every atom within 0.02 Å of its measured place."], "notes_on_the_results": {"notes": ["Relaxed YTiO₃: space group Pnma, 20 atoms in the primitive cell, 11.46 Å³ per atom, 5.35 g/cm³", "Neighbours: Y has 8 O at 2.23 to 2.68 Å [1 more O at 3.24 Å]. Ti has 6 O (4 at 2.02 and 2 at 2.07 Å) [TiO₆ octahedron, angles 86 to 94°]. O1 has 2 Ti at 2.02 Å (140° apart) and 2 Y at 2.23 and 2.31 Å. O2 has 2 Ti at 2.02 and 2.07 Å (144° apart) and 3 Y (1 at 2.29, 1 at 2.49 and 1 at 2.68 Å). The shortest Y–Ti distance is 3.08 Å, Y–Y 3.73 Å and Ti–Ti 3.79 Å.", "Formation energy: −3.570 eV per atom, from hcp Y (space group P6_3/mmc, ferromagnetic in SCAN, unlike the real metal), ω-Ti (space group P6/mmm, ferrimagnetic in SCAN, unlike the real metal; SCAN puts this form 27 meV per atom lower than hcp Ti) and O₂ molecules.", "Magnetism: ferromagnetic, with a net moment of 1.00 μB per formula unit (μ₀M = 0.203 T). The pairs that O bridges at over 140° are Ti–O–Ti at 3.89 Å (144°). The moments within atomic spheres, whose radii are about 0.4 of each atom's shortest bond and so grow with it, are Ti 0.65 μB.", "This is the lowest state found from 18 collinear starts. On the structure relaxed from parallel spins, rougher runs with fewer k-points give the states these energies in meV per Ti, by the share of Ti–Ti pairs that are opposed: parallel, 0; half at 3.79 Å, none at 3.89 Å and none at 5.30 Å, +4.5; all at 3.79 Å, none at 3.89 Å and none at 5.30 Å, +9.4; none at 3.79 Å, half at 3.89 Å and all at 5.30 Å, +16.0; none at 3.79 Å, all at 3.89 Å and none at 5.30 Å, +35. With each relaxed and with the full k-points, the best other state of short period lies 8.9 meV per Ti higher. An order that turns over less often, as with two layers up and two down, or unevenly, as with one spin in four, lies closer to parallel spins, at +4.2 meV per Ti with the full k-points, but isn't counted as the best other state. The list leaves out further states, from +17.2 up.", "Band gap (SCAN): 0.21 eV, indirect, from a point near k = (0.42, 0.39, 0) to Γ. Both edges belong to the majority spin. The least direct gap within one spin is 0.34 eV, at a point near k = (0, 0.17, 0). Here k is in the reciprocal axes of the conventional cell."]}, "run_times": {"this_calculation": ["VASP, SCAN single point, 11 runs (20 atoms, light settings): from 5.9 min (36 k-points) to 13 min (48 k-points, spin-polarised) on 4 vCPUs (AMD EPYC), summing to 2.1 h.", "VASP, SCAN single point, 18 runs (spin-polarised): from 3.3 min (20 atoms, 36 k-points, light settings) to 81 min (40 atoms, 50 k-points) on 16 vCPUs, summing to 4.2 h.", "The learned potential PET-OMat, finite-difference Hessian to precondition DFT's relaxation, 2 runs (20 atoms): 7 to 9 s each on 4 vCPUs.", "VASP, SCAN relaxation, 2 runs (20 atoms, spin-polarised): 28 min (54 k-points, 5 steps) and 33 min (100 k-points, 3 steps) on 16 vCPUs (AMD EPYC).", "VASP, SCAN single point with band energies (20 atoms, 100 k-points, bands at 142 k-points, spin-polarised): 26 min on 16 vCPUs (AMD EPYC).", "Together these used 99 vCPU-hours."]}}